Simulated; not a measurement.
{"formula": "Nb2Mn3Ir", "space_group": "P6_3/mmc", "property": "magnetocrystalline anisotropy and orbital moments", "method": {"name": "r²SCAN with spin–orbit coupling, in the projected form, by second variation, summed by tetrahedra, without the spins' canting", "program": "dft", "known_error": "On 20 ferromagnetic metals in our tests, given their measured structures and orders, it had the measured easy direction for 16 and the anisotropy constant within a factor of two for 10, but another order can reverse its sign. r²SCAN has no unique form for spins that can tilt. On 60 random magnets with small cells, in the DFT code but with smearing, older PAW data and coarser k-meshes, the spin–orbit part in its multicollinear form, which we trust less, differed from the projected form's by a median of 21%, and had the other sign for 6."}, "notes": ["These values belong to the calculated collinear order, which may well not be the real one, and another order would have others.", "With so heavy an element, second variation can be a third off a self-consistent result.", "The anisotropy is for 0 K, and includes the dipolar energy. We haven't tested the orbital moments against measurements.", "The remaining notes are on the crystal's structure and ground state.", "r²SCAN can give a metal moments that are too large, or that the real one lacks, and can choose the wrong order.", "r²SCAN's large moments on Mn made several metals' volumes over 5% too large in our tests."], "caution": "The crystal's structure or ground state is in some doubt; see the notes after the results.", "values": {"anisotropy_constant_MJ_per_m3": 3.02, "anisotropy_energy_meV_per_magnetic_atom": 0.56, "easy_axis": "[1 0.78 0]", "hard_axis": "c", "direction_is_clear_of_the_k_point_error": true, "orbital_moments_μB": {"spins along [1 0.78 0]": {"Nb": -0.003, "Mn": 0.025, "Ir": 0.028}, "spins along [−0.47 1 0]": {"Nb": -0.007, "Mn": 0.036, "Ir": 0.01}}}, "structure": {"cell": {"a": 4.997, "c": 8.251}, "sites": [["Nb", "4f", "1/3", "2/3", 0.0648], ["Mn", "6h", 0.8286, 0.6572, 0.25], ["Ir", "2a", 0, 0, 0]], "relaxed_in": "r²SCAN", "starting_structure": "a calculated one, made by putting other elements into a structure from the Materials Project or the Crystallography Open Database and relaxing it with the learned potential PET-OMat"}, "ground_state": {"method": "r²SCAN", "program": "dft", "energy_above_hull_meV_per_atom": 5, "magnetic_order": "antiferromagnetic"}, "notes_on_the_results": {"notes": ["In the calculated order, spins are opposed in 2/3 of the Mn–Mn pairs at 2.43 Å and in 2/3 at 2.57 Å. The real crystal's pattern can be another.", "Spin–orbit coupling is added to the collinear state by second variation. In r²SCAN the spin moments within atomic spheres are Nb ±0.13; Mn ±3.06, ±3.00 and ±2.91 μB.", "The easiest direction is [1 0.78 0]. Spins along [−0.47 1 0] cost 0.56 meV per magnetic atom more, and along c, the hardest, 1.10. The barrier between the first two is K = 3.02 MJ/m³, to within about 0.11 from the k-points and how they are summed. The order has less symmetry than the crystal, and this is for the domain whose spins are reversed by the shortest step along [110] and kept by that along a.", "In meV per magnetic atom, the energy along [−0.47 1 0] less that along [1 0.78 0] is made of +0.50 from spin–orbit coupling in second variation with smearing, +0.04 from removing the smearing and +0.01 from the dipolar fields between the atoms (without a sample's shape). Half the change in each element's spin–orbit energy is Nb +0.03, Mn −0.05, Ir +0.43. That splits what two elements cause together equally between them, and would add up to the first part if second order were exact.", "Orbital moments are means over a site's atoms, projected on orthogonalised (Löwdin) atomic orbitals, in second variation, and positive where parallel to the atom's spin.", "The dipolar part is summed over the spin density of the run without spin–orbit coupling. It leaves out each atom's field on itself, taking an atom to be all the points that lie nearest to it.", "In its projected form, r²SCAN sees the spin density only along the direction that is being tested, so a tilt of the spins away from that direction has no exchange field. Symmetry lets the spins cant when they lie along some of these directions. The projected form leaves out the energy of that canting, which can exceed the whole anisotropy, and reverse its sign.", "The finest k-mesh has 1,024 points. The directions' energies are summed on it by tetrahedra, which have no smearing but converge more slowly with the k-mesh. The density, the spin and orbital moments and the elements' shares have a Gaussian smearing of 0.1 eV. The PAW data and the cutoff, of 627 eV, are the defaults of the DFT code.", "The remaining notes are on the crystal's structure and ground state.", "In its magnetic order, a distortion strains the crystal by up to 1.4% and shifts atoms by up to 0.09 Å, which is averaged out in the structure that is given."]}, "run_times": {"this_property": ["r²SCAN single point (24 atoms, 128 k-points, spin-polarised): 35 s on 16 vCPUs (Intel Xeon).", "NumPy and SciPy, dipolar sum over the spin density: 8 s on 16 vCPUs (Intel Xeon).", "r²SCAN single point with force-theorem magnetic anisotropy, continued from the converged state (24 atoms, 128 k-points, 1,024-point k-mesh for the non-self-consistent bands, spin-polarised): 11 min on 16 vCPUs (Intel Xeon).", "Together these used 3.2 vCPU-hours."]}}